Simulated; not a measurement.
{"formula": "MnZr4S8", "space_group": "F-43m", "property": "relaxed structure and formation energy", "method": {"name": "r²SCAN", "program": "dft", "known_error": "On magnetic metals in our tests, it missed measured formation enthalpies by 0.08 eV per atom and volumes by 2% on average. Its competing phases and elements may have used one too. Put on one zero, their energies agreed within 0.13 meV per atom in nine of ten, but about one magnetic run in fifty ended in another state."}, "notes": ["A learned potential took the relaxation's first steps, and DFT finished it. No distortion of lower symmetry was looked for, except any that an order of spins or orbitals brings, so the crystal may be unstable against one.", "The hull is built from a list of measured and predicted phases of these elements, in the same method. Most of those were relaxed by a learned potential and then loosely by DFT, which in a few left the potential's cell as it was.", "In our tests the cohesive energies of 22 transition metals missed by 0.4 eV per atom on average, and a compound carries its elements' errors in proportion.", "The states at the Fermi level are averaged over about 0.1 eV.", "A label such as S1 counts that element's sites, in the structure's order.", "The formation energy is relative to antiferromagnetic δ-Mn (lower in r²SCAN than its usual form), ω-Zr (lower in r²SCAN than its usual form) and orthorhombic S₈.", "Without a U, r²SCAN can turn an insulating sulfide or selenide with moments into a metal, as r²SCAN did GaV₄S₈ in our tests, though most such metals had no gap in HSE06 either.", "r²SCAN can give a metal moments that are too large, or that the real one lacks, and can choose the wrong order."], "structure": {"cell": {"a": 10.541}, "sites": [["Mn", "4a", 0, 0, 0], ["Zr", "16e", 0.3804, 0.3804, 0.3804], ["S", "16e", 0.1309, 0.1309, 0.1309], ["S", "16e", 0.6215, 0.6215, 0.6215]], "relaxed_in": "r²SCAN", "before_relaxation": {"source": "a calculated one, made by putting other elements into a structure from the Materials Project or the Crystallography Open Database and relaxing it with the learned potential PET-OMat", "space_group": "F-43m", "cell": {"a": 10.527}, "sites": [["Mn", "4a", 0, 0, 0], ["Zr", "16e", 0.3798, 0.3798, 0.3798], ["S", "16e", 0.1296, 0.1296, 0.1296], ["S", "16e", 0.622, 0.622, 0.622]]}}, "values": {"formation_energy_eV_per_atom": -1.707, "energy_above_hull_meV_per_atom": 14, "cohesive_energy_eV_per_atom": 5.52, "band_gap_eV": 0.0, "states_at_fermi_level_per_eV_per_atom": 0.52, "unenhanced_sommerfeld_coefficient_mJ_per_K2_per_mol_of_atoms": 1.21, "density_g_per_cm3": 3.83, "volume_Å3_per_atom": 22.53, "magnetic_order": "antiferromagnetic", "kind_of_order_is_decided_in_this_method": true, "net_moment_μB_per_formula_unit": 0.0, "dimensions_of_bonding": 3, "is_polar": false, "nearest_neighbours_Å": {"Mn–S": 2.39, "Zr–S": 2.54}, "neighbours": {"Mn": "4 S at 2.39 Å [MnS₄ tetrahedron]", "Zr": "6 S (3 at 2.54 and 3 at 2.64 Å) [ZrS₆ octahedron, angles 85 to 92°]", "S1": "1 Mn at 2.39 Å and 3 Zr at 2.64 Å", "S2": "3 Zr at 2.54 Å"}, "shortest_distances_of_other_pairs_Å": {"Zr–Zr": 3.57}, "lowest_mixture_of_other_formulas": [{"formula": "Zr5S8", "space_group": "R-3m", "share_of_atoms": 0.5, "formation_energy_eV_per_atom": -1.854, "structure_is_by_analogy": true}, {"formula": "ZrS2", "space_group": "P-3m1", "share_of_atoms": 0.346, "formation_energy_eV_per_atom": -1.793, "structure_is_from": "the Materials Project"}, {"formula": "MnS", "space_group": "F-43m", "share_of_atoms": 0.154, "formation_energy_eV_per_atom": -1.12, "structure_is_from": "the Materials Project"}], "energy_above_that_mixture_meV_per_atom": 14}, "notes_on_the_results": {"notes": ["Through its 4 S, Mn shares corners with 12 Zr. Through its 6 S, Zr shares edges with 6 Zr, and corners with 3 Mn.", "The MnS in the mixture lies 45 meV per atom below its usual form, which is in space group Fm-3m (COD 9008675).", "Another structure of this formula, one from Alexandria in space group R-3m, lies 12 meV per atom above the crystal."]}, "run_times": {"relaxation_and_ground_state": ["r²SCAN single point, 9 runs (spin-polarised): from 9 s (13 atoms, 4×4×4 k-mesh, light settings) to 27 s (13 atoms, 7×7×7 k-mesh) on 4 vCPUs (AMD EPYC), summing to 2.7 min.", "r²SCAN single point, 6 runs (spin-polarised): from 12 s (13 atoms, 432 k-points) to 38 s (26 atoms, 216 k-points) on 16 vCPUs (AMD EPYC), summing to 2.3 min.", "r²SCAN relaxation, 7 runs (spin-polarised): from 15 s (13 atoms, 5×5×5 k-mesh, 6 steps) to 66 s (26 atoms, 150 k-points, 4 steps) on 16 vCPUs (AMD EPYC), summing to 4.0 min.", "r²SCAN single point with band energies (26 atoms, 216 k-points, bands at 66 k-points, spin-polarised): 1.8 min on 16 vCPUs (AMD EPYC).", "Together these used 2.3 vCPU-hours."]}}